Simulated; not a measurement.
{"formula": "ScPSe2S2", "space_group": "P-1", "property": "dielectric response", "method": {"name": "r²SCAN perturbation theory for the field, and r²SCAN+rVV10 finite displacements for the vibrations, at 0 K", "program": "dft", "known_error": "In our tests against measurements, in r²SCAN, electronic permittivities over 5, in transition metals' compounds, were typically 16% too high (12 crystals), and static ones under 20 in those compounds were 13% off (10, mostly measured at room temperature)."}, "notes": ["In our tests on crystals that have gaps under 1.5 eV and no Pb or Bi, the electronic permittivity was up to 40% off.", "The indices and the reflectance, at normal incidence, hold well below the gap and above the vibrations, and the polarisability is by Clausius and Mossotti's relation. A single permittivity is a mean over directions, and the single index and the reflectance follow from the mean electronic permittivity. The principal indices are listed lowest first, and the birefringence is their spread.", "Tensors have x along a and y in the plane of a and b, and a Born tensor is that of the atom at its site's listed position, with a row for each direction of the field. An element's sites are numbered in the structure's order.", "The listed frequencies are harmonic, at Γ and transverse, with each degenerate set given once. Stability away from Γ wasn't calculated.", "The remaining notes are on the crystal's structure and ground state.", "The gap in r²SCAN+rVV10 is typically 20 to 30% too narrow, by our tests."], "structure": {"cell": {"a": 6.354, "b": 6.606, "c": 6.871, "alpha": 86.88, "beta": 89.64, "gamma": 80.6}, "sites": [["Sc", "2i", 0.2081, 0.19, 0.062], ["P", "2i", 0.3057, 0.769, 0.8077], ["Se", "2i", 0.1092, 0.5264, 0.7731], ["Se", "2i", 0.4174, 0.2622, 0.3793], ["S", "2i", 0.0745, 0.0243, 0.7521], ["S", "2i", 0.406, 0.7862, 0.09]], "relaxed_in": "r²SCAN+rVV10", "starting_structure": "a calculated one from the Open Quantum Materials Database"}, "values": {"static_permittivity": 9.43, "electronic_permittivity": 6.25, "ionic_permittivity": 3.18, "refractive_index": 2.5, "principal_refractive_indices": [2.235, 2.531, 2.713], "birefringence": 0.478, "reflectance_below_the_gap": 0.184, "electronic_polarisability_Å3_per_formula_unit": 21.6, "static_permittivity_tensor": [[12.8, 0.11, -0.36], [0.11, 9.76, 0.53], [-0.36, 0.53, 5.77]], "electronic_permittivity_tensor": [[7.35, -0.02, -0.17], [-0.02, 6.33, 0.33], [-0.17, 0.33, 5.09]], "born_charges_e": [{"site": "Sc", "mean": 3.09, "tensor": [[4.1, 0.14, -0.07], [-0.15, 3.21, 0.19], [0.24, 0.43, 1.95]]}, {"site": "P", "mean": 2.44, "tensor": [[3.74, 0.23, -0.23], [0.43, 2.32, 0.5], [-0.48, 0.27, 1.26]]}, {"site": "Se1", "mean": -1.36, "tensor": [[-1.7, -0.3, 0.3], [-0.41, -1.86, 0.3], [0.22, 0, -0.51]]}, {"site": "Se2", "mean": -1.16, "tensor": [[-2.18, -0.23, -0.01], [-0.15, -0.41, -0.23], [0.06, -0.12, -0.9]]}, {"site": "S1", "mean": -1.59, "tensor": [[-1.93, 0, 0.12], [0.16, -2.03, -0.33], [0, -0.18, -0.81]]}, {"site": "S2", "mean": -1.42, "tensor": [[-2.04, 0.17, -0.12], [0.13, -1.24, -0.42], [-0.03, -0.41, -0.98]]}], "infrared_active_frequencies_cm-1": [69, 96, 147, 157, 166, 177, 193, 216, 239, 259, 293, 331, 448, 513, 541], "permittivity_that_each_adds": [0.04, 0.19, 0.06, 0.01, 0.21, 0.22, 0.56, 0.31, 0.41, 0.5, 0.15, 0.06, 0.25, 0.16, 0.06], "other_optical_frequencies_cm-1": [76, 85, 97, 110, 112, 124, 146, 176, 195, 213, 225, 239, 255, 283, 326, 458, 519, 539], "highest_polar_longitudinal_frequency_cm-1": 551}, "ground_state": {"method": "r²SCAN+rVV10", "program": "dft", "energy_above_hull_meV_per_atom": 5, "magnetic_order": "none"}, "notes_on_the_results": {"notes": ["Light that passes straight through the layers has indices of 2.511 and 2.710, which differ by 0.198.", "For a field straight across the layers the static permittivity is 5.77. Of the 3.18 that the ions add to the mean permittivity, 0.56 comes from the vibration at 193 cm⁻¹ (kinetic energy 64% Sc, 22% Se and 10% S), 0.50 from that at 259 cm⁻¹ (67% S, 16% Sc and 14% Se) and 0.41 from that at 239 cm⁻¹ (57% S, 30% Sc and 13% Se). The lowest vibration that adds 0.1 or more is at 96 cm⁻¹ (81% Se and 15% S), and adds 0.19. The polar vibrations' mean frequency, weighted by what each adds and taken over inverse squares, is 200 cm⁻¹. That leaves out those under 96 cm⁻¹, which together add only 0.04.", "The lowest optical vibration's kinetic energy is 80% Se and 12% S, and the highest one's 58% P and 40% S.", "The structure's symmetry forbids piezoelectricity."]}, "run_times": {"this_property": ["r²SCAN+rVV10 finite-difference Γ-point phonons with their ground state (12 atoms, 60 k-points): 3.8 min on 16 vCPUs (Intel Xeon).", "r²SCAN DFPT permittivity and Born charges with their ground state (12 atoms, 60 k-points, further k-points of its own for the field's response): 41 s on 16 vCPUs (Intel Xeon).", "Together these used 72 vCPU-minutes."]}}